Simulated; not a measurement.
{"formula": "RbMnH3", "space_group": "P6_3/mmc", "property": "orbital make-up of the electronic states", "method": {"name": "r²SCAN, with Löwdin's projections of the states", "program": "our DFT code", "known_error": "In our tests on 61 crystals, our DFT code and VASP agreed within 0.05 eV on a centre and 1 point on a share nine times in ten, but another choice of orbitals often changes a share by 10 to 60% of itself, and typically moves a centre by 0.1 eV, or by 0.3 for an early metal's d and 0.7 for a metal's p."}, "notes": ["Our DFT code projects the states on free atoms' orbitals, made orthogonal by Löwdin's method, and our own script averages over energy, so counts and shares are approximate.", "A shell's centre is the mean energy of the middle 80% of its filled states, over all its element's atoms, and its marks are the means around their 10% and 90% points. Its count includes its share of the bonds, so a formally empty shell has one too.", "Energies are from the valence-band top, and states are counted down to −12 eV, or −17 for Rb 4p. A shell may have gaps between its marks, so its centre is a mean and needn't be a level. Weight in a distant band can pull a mark far out, and the centre too.", "The shares of the highest filled and the lowest empty state are means over any states that are degenerate with them. Those within 0.3 eV can differ, since a flatter band nearby can outweigh that state.", "These states are calculated without spin–orbit coupling, which would split Rb 4p.", "The remaining notes are on the crystal's structure and ground state.", "r²SCAN can choose the wrong magnetic order, or give one to a crystal that really has none."], "caution": "Some of these results are doubtful; see the notes after them.", "structure": {"cell": {"a": 6.076, "c": 5.124}, "sites": [["Rb", "2c", "1/3", "2/3", 0.25], ["Mn", "2a", 0, 0, 0], ["H", "6h", 0.8648, 0.7296, 0.25]], "relaxed_in": "r²SCAN", "starting_structure": "a calculated one, made by putting other elements into a structure from the Materials Project or the Crystallography Open Database and relaxing it with the learned potential PET-OMat"}, "values": {"filled_shells": {"Rb 4p": {"electrons_per_atom": 6.0, "centre_eV": -11.66, "lower_mark_eV": -11.8, "upper_mark_eV": -11.5}, "Mn 3d": {"electrons_per_atom": 5.4, "centre_eV": -2.7, "lower_mark_eV": -4.5, "upper_mark_eV": -0.2}, "H 1s": {"electrons_per_atom": 1.5, "centre_eV": -3.56, "lower_mark_eV": -5.8, "upper_mark_eV": -0.3}}, "shares_within_0.3_eV_of_the_valence_band_top_percent": {"Mn 3d": 54, "H 1s": 39, "the rest": 7}, "shares_within_0.3_eV_of_the_conduction_band_bottom_percent": {"Mn 3d": 54, "H 1s": 2, "the rest": 44}, "shares_of_the_highest_filled_state_percent": {"H 1s": 51, "Mn 3d": 42, "the rest": 7}, "shares_of_the_lowest_empty_state_percent": {"Mn 3d": 48, "the rest": 52}}, "ground_state": {"method": "r²SCAN", "program": "our DFT code", "energy_above_hull_meV_per_atom": 21, "magnetic_order": "antiferromagnetic"}, "notes_on_the_results": {"notes": ["The highest energy at which Rb 4p holds most of the states is −11.50 eV, and the next band begins 4.40 eV above that.", "The rest of the states lies in shells that aren't named, such as most elements' outer s, or in no orbital, as between the atoms. At the conduction-band bottom it is so large that the named shells are a poor description. Most metals' empty p shells aren't projected on, so their neighbours' counts and shares take in part of that weight.", "The remaining notes are on the crystal's structure and ground state.", "Against the structure on which the magnetic orders were first compared, the lowest one's relaxation strains the crystal by up to 3.1% and shifts atoms by up to 0.07 Å.", "Without a U, the gap in r²SCAN of a compound with moments on an open d shell can be several times too narrow."]}, "run_times": {"this_property": ["Our DFT code, r²SCAN single point with density of states (20 atoms, 60 k-points, 594-point k-mesh for the density of states, spin-polarised): 55 s on 16 vCPUs (Intel Xeon)."]}}